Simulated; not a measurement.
{"material": "amorphous Si₄₉Al₂₁Ge₁₅Zn₁₅ oxide", "family": "silicate glasses and oxynitrides", "design": {"base": "Si", "second": "Zn", "second_percent": 15, "third": "Al", "third_percent": 21, "fourth": "Ge", "fourth_percent": 15, "nitrogen": 0}, "nominal_atomic_percent": {"Al": 7.65, "Ge": 5.46, "O": 63.57, "Si": 17.85, "Zn": 5.46}, "method": "One cell of this glass, which learned potentials quenched from the melt and DFT then relaxed. One cell's values scatter about the glass's. Springs kept the hot anions from pairing. So fast a quench leaves more disorder than a real glass has, and the composition may really crystallise or unmix. VASP then calculated the cells in r²SCAN+rVV10 at one k-point, without spin. A cell counts as relaxed if no force is over 0.15 eV/Å. A learned potential proposes how the ions follow a strain or a field, and directions in which it slides are pinned. That can leave one cell's modulus a fifth too high. The moduli are Voigt's averages, an upper bound. Neighbours are counted within 1.32 times the cation's usual distance to its three nearest anions, and their means are over the cations. The mean bond length averages each kind of bond's median. The formation energy is from the elements' crystals and molecules, whose runs had their own cutoff and k-meshes, with no correction. The electrons' responses are plain r²SCAN's. The spectrum is of independent electrons on a finer mesh, with the empty bands raised by HSE06's shift. Tauc's line is fitted where α is 30,000 to 200,000 per cm, and no gap is given where it ends well below the cells' lowest transitions. The index is at 633 nm, from ε∞ in a finite field, with that spectrum's dispersion.", "check_against_measurements": {"summary": "Against measurements on dense films and bulk glasses of oxides and oxynitrides, this method's mean error, and its root-mean-square error in a change, were: density 1% low and 5% (45 cases); Young's modulus 18% low and 21% (29 cases); index 1% high and 3% (34 cases); dielectric constant κ 3% low and 37% (76 cases); Tauc gap 13% low and 23% (31 cases, and 1 with no value). Over amorphous materials of all sorts, they were 1% high and 2% for 50 bond lengths, and 1% high and 13% for 53 coordination numbers. No formation energy or thermal conductivity was compared.", "properties": {"density": {"bar": "met", "least_change_taken_as_resolved": "12%"}, "Young's modulus": {"bar": "missed, with an error in a change of 21% (23% among films), against a bar of 11% and 64% for predicting no change", "least_change_taken_as_resolved": "26%"}, "refractive index": {"bar": "missed, with an error in a change of 4.1% among films, against a bar of 3.5% and 19% for predicting no change", "least_change_taken_as_resolved": "7%"}, "dielectric constant κ": {"bar": "missed, with an error in a change of 37% (45% among films), against a bar of 15% and 90% for predicting no change", "least_change_taken_as_resolved": "45%"}, "Tauc gap": {"bar": "missed, with an error in a change of 23%, against a bar of 9% and 39% for predicting no change", "least_change_taken_as_resolved": "26%"}, "mean bond length": {"bar": "missed, with an error in a change of 2.7% among films, against a bar of 2% and 22% for predicting no change", "least_change_taken_as_resolved": "4%"}, "mean coordination number": {"bar": "missed, with an error in a change of 13% (15% among films), against a bar of 10% and 69% for predicting no change", "least_change_taken_as_resolved": "17%"}}}, "atoms_in_the_cell": {"Al": 8, "Ge": 5, "O": 64, "Si": 18, "Zn": 6}, "density_g_per_cm3": 2.765, "youngs_modulus_gpa": 67.419, "mean_coordination": 4.054, "mean_bond_length_angstrom": 1.733, "formation_energy_ev_per_atom": -2.659, "static_dielectric_constant": 4.955, "refractive_index": 1.534, "tauc_gap_ev": 5.251, "bulk_modulus_gpa": 41.675, "shear_modulus_gpa": 27.398, "electronic_dielectric_constant": 2.322, "hse06_gap_between_levels_at_gamma_ev": 5.408, "failures": [], "structure_from_the_learned_potential": {"cubic_cell_side_angstrom": 11.49, "positions_angstrom": {"Al": [[8.963, 3.967, 6.893], [1.411, 2.95, 4.355], [3.311, 9.646, 2.437], [3.971, 5.952, 5.606], [10.392, 6.756, 6.411], [6.511, 2.599, 0.533], [1.929, 0.054, 9.387], [7.659, 10.419, 1.0]], "Ge": [[3.856, 9.85, 10.967], [0.913, 11.158, 4.009], [6.237, 3.683, 5.405], [5.929, 0.492, 10.082], [11.039, 1.802, 6.159]], "O": [[0.854, 4.612, 4.3], [10.262, 5.124, 7.051], [4.389, 8.851, 3.598], [3.462, 0.507, 5.99], [5.947, 4.119, 1.09], [1.492, 2.693, 2.516], [2.8, 2.998, 0.191], [0.186, 11.473, 9.766], [6.963, 10.121, 2.648], [10.939, 0.467, 7.281], [6.732, 1.524, 1.879], [9.413, 10.469, 1.141], [0.126, 8.983, 1.253], [7.305, 7.498, 3.7], [2.247, 10.924, 2.938], [9.642, 10.158, 8.878], [7.312, 6.236, 0.101], [4.786, 5.895, 11.019], [5.049, 1.158, 3.924], [8.271, 3.423, 8.36], [5.111, 7.374, 5.718], [0.871, 6.552, 0.418], [0.375, 1.32, 4.536], [8.816, 7.903, 10.023], [0.572, 6.994, 3.081], [7.538, 0.502, 4.276], [10.954, 10.515, 3.32], [11.39, 8.361, 9.781], [4.741, 10.763, 9.741], [9.418, 1.267, 9.321], [0.884, 2.929, 6.318], [5.057, 1.981, 10.844], [3.101, 2.747, 4.65], [9.983, 7.879, 7.617], [6.983, 3.022, 3.991], [9.359, 6.993, 5.059], [3.713, 3.913, 9.311], [7.737, 2.657, 10.834], [0.574, 6.672, 5.811], [6.817, 1.221, 8.798], [9.538, 2.586, 5.959], [7.204, 8.773, 0.481], [8.598, 9.573, 4.702], [2.238, 10.682, 7.954], [6.093, 9.89, 5.218], [5.243, 5.014, 4.846], [4.408, 9.996, 1.103], [2.789, 6.469, 4.409], [4.118, 6.432, 8.606], [3.659, 8.218, 10.398], [5.403, 6.616, 1.928], [9.606, 8.303, 2.689], [2.893, 4.989, 1.948], [6.201, 7.736, 9.739], [2.512, 8.154, 1.845], [1.556, 5.466, 8.776], [7.508, 4.711, 6.094], [3.645, 9.405, 6.139], [7.001, 11.433, 11.279], [3.118, 5.003, 6.811], [1.324, 10.423, 5.523], [2.777, 1.522, 9.523], [2.243, 10.512, 10.828], [5.257, 2.479, 6.193]], "Si": [[9.939, 8.561, 9.031], [2.663, 10.657, 6.435], [3.577, 2.634, 10.298], [4.168, 1.713, 5.191], [10.342, 9.626, 2.125], [4.73, 7.088, 9.939], [4.816, 8.894, 5.178], [2.386, 3.585, 1.606], [1.002, 7.564, 1.618], [1.154, 6.172, 4.369], [8.778, 8.076, 4.061], [10.372, 0.113, 8.781], [8.078, 2.198, 9.341], [5.895, 5.651, 0.706], [3.13, 5.152, 8.426], [6.572, 1.546, 3.462], [7.444, 7.665, 10.815], [7.289, 10.409, 4.24]], "Zn": [[0.412, 9.812, 10.933], [0.869, 6.692, 10.056], [6.806, 6.328, 5.08], [0.726, 4.76, 6.935], [6.198, 8.322, 2.257], [3.622, 6.604, 2.588]]}}, "structure_relaxed_by_dft": {"cubic_cell_side_angstrom": 11.452, "positions_angstrom": {"Al": [[8.92, 3.97, 6.866], [1.404, 2.947, 4.337], [3.319, 9.628, 2.433], [3.961, 5.933, 5.569], [10.36, 6.73, 6.39], [6.483, 2.563, 0.539], [1.916, 0.05, 9.364], [7.622, 10.398, 1.008]], "Ge": [[3.849, 9.815, 10.93], [0.91, 11.132, 3.99], [6.205, 3.671, 5.363], [5.913, 0.477, 10.018], [10.996, 1.8, 6.139]], "O": [[0.839, 4.601, 4.274], [10.23, 5.106, 7.036], [4.396, 8.83, 3.586], [3.434, 0.497, 5.988], [5.917, 4.079, 1.1], [1.489, 2.657, 2.507], [2.794, 2.996, 0.172], [0.175, 11.452, 9.743], [6.956, 10.108, 2.664], [10.908, 0.451, 7.247], [6.719, 1.47, 1.87], [9.377, 10.451, 1.117], [0.125, 8.969, 1.244], [7.269, 7.491, 3.701], [2.257, 10.906, 2.932], [9.593, 10.132, 8.852], [7.295, 6.2, 0.111], [4.772, 5.86, 10.984], [5.036, 1.131, 3.924], [8.222, 3.454, 8.338], [5.099, 7.343, 5.71], [0.882, 6.548, 0.408], [0.362, 1.33, 4.517], [8.799, 7.881, 10.014], [0.558, 6.996, 3.079], [7.535, 0.513, 4.302], [10.91, 10.487, 3.31], [11.363, 8.342, 9.726], [4.719, 10.712, 9.676], [9.387, 1.293, 9.261], [0.882, 2.922, 6.305], [5.041, 1.957, 10.805], [3.091, 2.737, 4.64], [9.915, 7.849, 7.586], [6.954, 3.014, 3.95], [9.351, 6.948, 5.019], [3.737, 3.891, 9.258], [7.705, 2.645, 10.802], [0.583, 6.656, 5.812], [6.792, 1.232, 8.738], [9.487, 2.578, 5.949], [7.176, 8.746, 0.503], [8.595, 9.537, 4.709], [2.213, 10.613, 7.947], [6.084, 9.862, 5.229], [5.215, 4.994, 4.788], [4.421, 9.972, 1.1], [2.776, 6.463, 4.391], [4.117, 6.414, 8.564], [3.641, 8.176, 10.381], [5.387, 6.586, 1.928], [9.562, 8.282, 2.662], [2.865, 4.966, 1.943], [6.187, 7.714, 9.718], [2.51, 8.147, 1.845], [1.565, 5.434, 8.742], [7.469, 4.702, 6.065], [3.616, 9.359, 6.117], [6.985, 11.379, 11.212], [3.124, 4.972, 6.77], [1.296, 10.388, 5.508], [2.765, 1.517, 9.464], [2.235, 10.485, 10.81], [5.245, 2.465, 6.181]], "Si": [[9.899, 8.535, 9.0], [2.635, 10.606, 6.426], [3.575, 2.618, 10.248], [4.15, 1.695, 5.187], [10.3, 9.607, 2.107], [4.719, 7.058, 9.908], [4.808, 8.865, 5.174], [2.375, 3.558, 1.595], [1.001, 7.555, 1.614], [1.145, 6.16, 4.358], [8.756, 8.045, 4.044], [10.33, 0.12, 8.746], [8.041, 2.211, 9.3], [5.877, 5.613, 0.715], [3.14, 5.127, 8.382], [6.558, 1.522, 3.455], [7.425, 7.638, 10.8], [7.285, 10.379, 4.259]], "Zn": [[0.396, 9.792, 10.896], [0.877, 6.674, 10.01], [6.789, 6.313, 5.078], [0.734, 4.744, 6.938], [6.155, 8.307, 2.263], [3.607, 6.574, 2.573]]}}, "run_times": ["melt and quench on the learned potential PET-MAD-S 1.6 (with VASP's single points, to correct its pressure), 6 runs (99 to 102 atoms): 9,595 to 10,923 s each on 4 vCPUs (AMD EPYC).", "r²SCAN+rVV10 relaxation in VASP, 6 runs (99 to 102 atoms): 775 to 3,211 s each on 16 vCPUs (AMD EPYC, Intel Xeon).", "r²SCAN response to a field in VASP, 4 runs (101 to 102 atoms): 1,065 to 3,938 s each on 16 vCPUs (AMD EPYC, Intel Xeon).", "r²SCAN response to a field in VASP (again, by damped steps, as the Born charges had missed their sum rule), 3 runs (101 to 102 atoms): 1,326 to 2,166 s each on 16 vCPUs (Intel Xeon).", "r²SCAN+rVV10 force constants in VASP, 4 runs (101 to 102 atoms): 1,009 to 2,301 s each on 16 vCPUs (AMD EPYC, Intel Xeon).", "r²SCAN+rVV10 elastic constants in VASP, 6 runs (99 to 102 atoms): 1,771 to 5,900 s each on 16 vCPUs (AMD EPYC, Intel Xeon).", "HSE06 levels in VASP, 4 runs (101 to 102 atoms): 168 to 560 s each on 16 vCPUs (AMD EPYC, Intel Xeon).", "r²SCAN optical spectrum in VASP, 4 runs (101 to 102 atoms): 540 to 1,412 s each on 16 vCPUs (AMD EPYC, Intel Xeon)."]}